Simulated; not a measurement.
{"formula": "Ba3Sr2Ca2", "space_group": "C2/m", "property": "magnetic ground state among collinear orders", "method": {"name": "r²SCAN", "program": "dft", "known_error": "On metals with no moment on V to Ni or in an f shell in our tests, it told rightly whether a magnet has a net moment or is an antiferromagnet in 4 of 7, gave moments to 7 of 18 that have no magnetic order, and made weak magnets' moments several times too large. Its competing phases and elements may have used any of our builds. Put on one zero, their energies agreed within 0.13 meV per atom in nine of ten, but about one magnetic run in fifty ended in another state."}, "notes": ["The moments are spins alone, and a site's is that within a sphere whose radius is about 0.4 of its atom's shortest bond.", "A label such as Ba2 counts that element's sites, in the structure's order."], "caution": "Some of these results are doubtful; see the notes after them.", "values": {"magnetic_order": "antiferromagnetic", "kind_of_order_is_decided_in_this_method": true, "net_moment_μB_per_formula_unit": 0.0}, "structure": {"cell": {"a": 20.536, "b": 4.135, "c": 10.612, "beta": 119.03}, "sites": [["Ba", "2a", 0, 0, 0], ["Ba", "4i", 0.0756, 0, 0.4288], ["Sr", "4i", 0.3487, 0, 0.153], ["Ca", "4i", 0.2929, 0, 0.7122]], "relaxed_in": "r²SCAN", "starting_structure": "a calculated one from the Alexandria database"}, "ground_state": {"method": "r²SCAN", "program": "dft", "energy_above_hull_meV_per_atom": 35}, "notes_on_the_results": {"notes": ["By their coarse meshes of k-points, the list's energies can be several meV off.", "Another structure of this formula, one from Alexandria in space group C2/m too but with its atoms arranged differently, lies 19 meV per atom below the crystal.", "Spins are opposed in all of the Ba2–Ba2 pairs at 4.06 Å and in none at 4.14 Å. The spins form (001) layers 1.3 to 8.0 Å apart, two up and two down. Only some starts reach its moments, and DFT often gives such a metal moments that the real one lacks, so this one's may not be real.", "This is the lowest state found from five collinear starts. The list's distances and energies, per magnetic atom, are from rougher runs with fewer k-points, on the structure relaxed from parallel spins. With the two compared states relaxed and with the full k-points, this state lies 18.6 meV per magnetic atom below the state with weak moments. The atoms that count as magnetic here are 2/3 of the Ba."]}}